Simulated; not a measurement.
{"formula": "V2PtGe", "space_group": "P4/mmm", "property": "magnetic ground state among collinear orders", "method": {"name": "r²SCAN", "program": "dft", "known_error": "On metals of V to Ni other than oxides and halides in our tests, it told rightly whether a magnet has a net moment or is an antiferromagnet in 82 of 96, made strong magnets' net moments 14% too large on average, and gave moments to 13 of 22 that have no magnetic order. Its competing phases and elements may have used any of our builds. Put on one zero, their energies agreed within 0.13 meV per atom in nine of ten, but about one magnetic run in fifty ended in another state."}, "notes": ["The moments are spins alone, and a site's is that within a sphere whose radius is about 0.4 of its atom's shortest bond.", "The values with spin–orbit coupling rest on a further run, with no atom moved and the spins started along c. All the others leave it out.", "Plain r²SCAN's moments in the antiferromagnetic metals that we tested were about right where the measured ones are large, but 1 to 2 μB too high where those are about 2 μB or less. Plain r²SCAN also gives moments, small or large, to many metals that have no magnetic order."], "caution": "Some of these results are doubtful; see the notes after them.", "structure": {"cell": {"a": 3.743, "c": 4.088}, "sites": [["V", "2e", 0, 0.5, 0.5], ["Pt", "1a", 0, 0, 0], ["Ge", "1c", 0.5, 0.5, 0]], "relaxed_in": "r²SCAN", "starting_structure": "a calculated one from the Alexandria database"}, "values": {"magnetic_order": "antiferromagnetic", "kind_of_order_is_decided_in_this_method": true, "net_moment_μB_per_formula_unit": 0.0, "site_moments_μB": {"V": [1.49, -1.49]}, "with_spin_orbit": {"sizes_of_spin_moments_μB": {"V": 1.48}}, "without_it_on_the_same_k_points": {"sizes_of_spin_moments_μB": {"V": 1.49}}, "list_of_orders": [{"order": "the ground state's order (spins opposed in all of the V–V pairs at 2.62 Å and none at 4.07 Å)", "energy_meV_per_magnetic_atom": -130}, {"order": "spins opposed in all of the V–V pairs at 2.62 Å and all at 4.07 Å", "energy_meV_per_magnetic_atom": -126}, {"order": "spins opposed in half of the V–V pairs at 2.62 Å and none at 4.07 Å (0.8 μB on V)", "energy_meV_per_magnetic_atom": -36}, {"order": "spins opposed in half of the V–V pairs at 2.62 Å and all at 4.07 Å (0.8 μB on V)", "energy_meV_per_magnetic_atom": -24}, {"order": "no moments", "energy_meV_per_magnetic_atom": 0}]}, "ground_state": {"method": "r²SCAN", "program": "dft", "energy_above_hull_meV_per_atom": 34}, "notes_on_the_results": {"notes": ["By their coarse meshes of k-points, the list's energies can be several meV off.", "Spins are opposed in all of the V–V pairs at 2.65 Å and in none at 3.74 Å. The spins form alternating (100) layers, 1.9 Å apart.", "This is the lowest state found from eight collinear starts. The list's distances and energies, per V, are from rougher runs with fewer k-points, on the structure relaxed from parallel spins. With the two compared states relaxed and with the full k-points, this state lies 148 meV per V below the state without moments."]}}